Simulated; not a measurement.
{"formula": "Ag2CuF4", "space_group": "C2/m", "property": "effective masses", "method": {"name": "r²SCAN without spin–orbit coupling or phonons, as the bare bands' conductivity masses, averaged over each edge's carriers at 300 K", "program": "The DFT code and BoltzTraP2 26.3.1", "known_error": "We have no test on magnets, whose masses depend strongly on the functional."}, "notes": ["A carrier's mass is the harmonic mean over directions.", "The distance to the next band is the least at one k-point, among the states within 0.1 eV of the edge.", "The moments are held in their order, which a real crystal may have lost at 300 K. Another order, even of nearly the same energy, can halve or double a heavy mass.", "Values are capped at 50 mₑ. A heavier mass is only rough, and the interpolation's noise can make it far too light.", "The remaining notes are on the crystal's structure and ground state.", "r²SCAN can choose the wrong magnetic order, or give one to a crystal that really has none."], "caution": "Some of these results are doubtful; see the notes after them.", "structure": {"cell": {"a": 9.902, "b": 4.821, "c": 3.774, "beta": 91.84}, "sites": [["Ag", "4i", 0.3369, 0, 0.5147], ["Cu", "2a", 0, 0, 0], ["F", "2b", 0, 0.5, 0], ["F", "2c", 0, 0, 0.5], ["F", "4i", 0.1888, 0, 0.0199]], "relaxed_in": "r²SCAN", "starting_structure": "a calculated one from the Alexandria database"}, "values": {"electron_mass_mₑ": 0.5, "electron_masses_by_direction_mₑ": {"at 31° from the normal to the ab plane": 0.4, "at 10° from [10−1]": 0.48, "along b": 0.69}, "electron_density_of_states_mass_mₑ": 0.5, "effective_density_of_conduction_states_at_300_K_per_cm3": 8.9e+18, "distance_to_the_next_conduction_band_of_its_spin_eV": 0.44, "hole_mass_mₑ": 2.6, "hole_masses_by_direction_mₑ": {"along b": 1.0, "along c": 6.0, "normal to the bc plane": "over 50"}, "hole_density_of_states_mass_mₑ": 7.0, "effective_density_of_valence_states_at_300_K_per_cm3": 4.7e+20, "distance_to_the_next_valence_band_of_its_spin_eV": 0.04}, "ground_state": {"method": "r²SCAN", "program": "dft", "energy_above_hull_meV_per_atom": 35, "magnetic_order": "antiferromagnetic"}, "notes_on_the_results": {"notes": ["Holes: 1.00 mₑ along b, 5.97 along c and over 270 normal to the bc plane, with a harmonic mean of 2.55. Their density-of-states mass, with all bands and valleys, is 7.03 mₑ. At the edge's own wavevector, the next band of its spin lies 0.13 eV lower. Among the states within 0.1 eV of the edge, that vertical distance falls to about 0.04 eV.", "The gap of these bands, 1.01 eV, is well under HSE06's, 2.51, but HSE06 can overstate the gaps of such compounds, so either may be the nearer.", "The magnetic cell is twice as large as the crystal's primitive cell. That folds the bands, so the next band can be the same one, brought from another wavevector.", "The remaining notes are on the crystal's structure and ground state.", "The crystal's relaxation began in space group I4/mmm with 7 atoms in the primitive cell, and didn't keep that symmetry.", "The crystal lies 35 meV per atom above another structure of this formula, one from our own calculations in space group P2_1/c.", "Against the structure on which the magnetic orders were first compared, the lowest one's relaxation strains the crystal by up to 28.2% and shifts atoms by up to 0.77 Å.", "Without a U, the gap in r²SCAN of a compound with moments on an open d shell can be several times too narrow."]}, "run_times": {"this_property": ["r²SCAN single point with band energies, 6 runs (14 atoms, 864 k-points, spin-polarised): from 24 s (bands at 105 k-points) to 47 s (bands at 320 k-points) on 16 vCPUs (AMD EPYC), summing to 3.7 min.", "BoltzTraP2, band interpolation and Boltzmann transport (14 atoms, 6 bands, 640 irreducible k-points): 10 s on 4 vCPUs (AMD EPYC).", "Together these used 60 vCPU-minutes."]}}